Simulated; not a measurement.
{"formula": "Pu2(SO4)3", "space_group": "C2/c", "property": "electric field gradients and quadrupole couplings", "method": {"name": "r²SCAN+U (U = 1 eV on Pu)", "program": "dft", "known_error": "In our tests on 74 crystals, none a known magnet or with a U, 83 quadrupole couplings lay typically 10% from the measured ones, but small ones can be far off, and in four salts with nearly degenerate d orbitals Fe's Mössbauer splittings were mostly 1.6 to 3 times too large."}, "notes": ["The gradients are for atoms at rest. Vzz is the tensor's principal value of largest size. A coupling is the size of eQVzz/h, for the isotope's tabulated quadrupole moment Q (Stone, IAEA, INDC(NDS)-0833, 2021). A site's number counts its element's sites in the structure's order.", "Spin–orbit coupling is left out, which can move the gradients at and beside Pu. In our tests it moved some heavy elements' by next to nothing, and Bi's in Bi₂Se₃ by over half.", "The gradients are those of the magnetic state, whose order, uneven filling of the orbitals or slight distortion can give a site a gradient or an asymmetry that the structure's symmetry forbids. Where it makes a site's atoms differ, the largest is given. An NQR line leaves out the hyperfine field of that order, which would split it.", "The remaining notes are on the crystal's structure and ground state.", "With spin–orbit coupling a gap in r²SCAN+U is usually too narrow, so it needn't be nearer the real one than the gap without.", "r²SCAN+U can choose the wrong magnetic order, or give one to a crystal that really has none."], "caution": "The crystal's structure or ground state is in some doubt; see the notes after the results.", "values": {"sites": {"Pu": {"Vzz_1e21_V_per_m2": null}, "S1": {"Vzz_1e21_V_per_m2": 0.37, "asymmetry": 0.36, "isotope": "33S", "quadrupole_coupling_size_MHz": 0.625, "highest_NQR_line_MHz": 0.319}, "S2": {"Vzz_1e21_V_per_m2": 0.59, "asymmetry": 0.61, "isotope": "33S", "quadrupole_coupling_size_MHz": 0.99, "highest_NQR_line_MHz": 0.525}, "O1": {"Vzz_1e21_V_per_m2": 14.1, "asymmetry": 0.02, "Vzz_axis": "towards a neighbouring S", "isotope": "17O", "quadrupole_coupling_size_MHz": 8.71, "highest_NQR_line_MHz": 2.61}, "O2": {"Vzz_1e21_V_per_m2": 14.0, "asymmetry": 0.02, "Vzz_axis": "towards a neighbouring S", "isotope": "17O", "quadrupole_coupling_size_MHz": 8.69, "highest_NQR_line_MHz": 2.61}, "O3": {"Vzz_1e21_V_per_m2": 13.9, "asymmetry": 0.02, "Vzz_axis": "towards a neighbouring S", "isotope": "17O", "quadrupole_coupling_size_MHz": 8.61, "highest_NQR_line_MHz": 2.58}, "O4": {"Vzz_1e21_V_per_m2": 13.9, "asymmetry": 0.01, "Vzz_axis": "towards a neighbouring S", "isotope": "17O", "quadrupole_coupling_size_MHz": 8.62, "highest_NQR_line_MHz": 2.59}, "O5": {"Vzz_1e21_V_per_m2": 13.9, "asymmetry": 0.04, "Vzz_axis": "towards a neighbouring S", "isotope": "17O", "quadrupole_coupling_size_MHz": 8.6, "highest_NQR_line_MHz": 2.58}, "O6": {"Vzz_1e21_V_per_m2": 13.9, "asymmetry": 0.05, "Vzz_axis": "towards a neighbouring S", "isotope": "17O", "quadrupole_coupling_size_MHz": 8.6, "highest_NQR_line_MHz": 2.58}}}, "structure": {"cell": {"a": 16.438, "b": 9.534, "c": 9.736, "beta": 124.35}, "sites": [["Pu", "8f", 0.1114, 0.2475, 0.0706], ["S", "4e", 0, 0.0403, 0.25], ["S", "8f", 0.1424, 0.3903, 0.754], ["O", "8f", 0.0516, 0.315, 0.6294], ["O", "8f", 0.0632, 0.1296, 0.2237], ["O", "8f", 0.0635, 0.0485, 0.8976], ["O", "8f", 0.1317, 0.4592, 0.2133], ["O", "8f", 0.1617, 0.3721, 0.9207], ["O", "8f", 0.2256, 0.3324, 0.7535]], "relaxed_in": "r²SCAN+U (U = 1 eV on Pu)", "starting_structure": "a guess, made by putting other elements into another crystal's structure, and relaxing or resizing it with learned potentials"}, "ground_state": {"method": "r²SCAN+U", "program": "dft", "energy_above_hull_meV_per_atom": 0, "magnetic_order": "ferromagnetic", "kind_of_order_is_decided_in_this_method": false}, "notes_on_the_results": {"notes": ["In 10²¹ V/m², Vzz comes out as +10.2 (asymmetry 0.41) at Pu. That isn't given as a value, since the f shell may be partly filled, and this calculation can't be relied on for which of its orbitals are filled.", "By Löwdin's projections, O1's p orbital along the axis of Vzz holds 1.44 electrons, and the two across it 1.78 each on average; O2's p orbital along the axis of Vzz holds 1.44 electrons, and the two across it 1.78 each on average; O4's p orbital along the axis of Vzz holds 1.44 electrons, and the two across it 1.78 each on average. These counts move charge from anions to cations, so they compare only between sites with like neighbours, and to about 0.03 electron. In our tests such counts followed large changes of a gradient, but not always those of about 10%.", "The remaining notes are on the crystal's structure and ground state.", "The crystal's relaxation began in space group R-3c with 34 atoms in the primitive cell, and didn't keep that symmetry.", "The ground state's moments on plutonium are the spins alone, without the orbital moments that spin–orbit coupling brings. The real moments on plutonium, and their order, may be quite different, or they may vanish.", "The magnetic order is undecided, since the lowest states are too close to rank with confidence.", "The electrons with a U may settle in several states, and this is the lowest that a search found in this cell. An order of f orbitals can distort a crystal far more here than it really does."]}, "run_times": {"this_property": ["r²SCAN+U single point with electric field gradients (34 atoms, 4×4×4 k-mesh, spin-polarised): 2.6 min on 16 vCPUs (Intel Xeon).", "r²SCAN+U single point (34 atoms, 4×4×4 k-mesh, spin-polarised): 2.4 min on 16 vCPUs (Intel Xeon).", "Together these used 80 vCPU-minutes."]}}